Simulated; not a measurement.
{"formula": "BiZnF6", "space_group": "P-31c", "property": "relaxed structure and formation energy", "method": {"name": "r²SCAN", "program": "dft", "known_error": "On oxides and halides in our tests, it missed measured formation enthalpies by 0.07 eV per atom and volumes by 1% on average. Its competing phases and elements may have used any of our builds. Put on one zero, their energies agreed within 0.13 meV per atom in nine of ten, but about one magnetic run in fifty ended in another state."}, "notes": ["A learned potential took the relaxation's first steps, and DFT finished it. No distortion of lower symmetry was looked for, except any that an order of spins or orbitals brings, so the crystal may be unstable against one.", "The values with spin–orbit coupling rest on a further run, with no atom moved and the spins started along c. All the others leave it out. In our tests on four compounds of Pb, formation energies lay 0.12 eV per atom below measured enthalpies on average without the coupling, and 0.03 below with it.", "The hull is built from a list of measured and predicted phases of these elements, in the same method. Most of those were relaxed by a learned potential and then loosely by DFT, which in a few left the potential's cell as it was.", "Without spin–orbit coupling, which lowers free atoms of Tl, Pb, Bi and Po, the cohesive energy is too high.", "The states at the Fermi level are averaged over about 0.1 eV.", "The formation energy is relative to rhombohedral Bi, hcp Zn and F₂ molecules.", "Without a U, r²SCAN can turn an insulating oxide or halide with moments into a metal.", "r²SCAN can give a metal moments that are too large, or that the real one lacks, and can choose the wrong order."], "caution": "Some of these results are doubtful; see the notes after them.", "values": {"formation_energy_eV_per_atom": -2.307, "energy_above_hull_meV_per_atom": 61, "cohesive_energy_eV_per_atom": 3.44, "band_gap_eV": 0.0, "states_at_fermi_level_per_eV_per_atom": 0.36, "unenhanced_sommerfeld_coefficient_mJ_per_K2_per_mol_of_atoms": 0.85, "density_g_per_cm3": 5.58, "volume_Å3_per_atom": 14.46, "magnetic_order": "ferromagnetic", "kind_of_order_is_decided_in_this_method": false, "net_moment_μB_per_formula_unit": 0.25, "formation_energy_with_spin_orbit_eV_per_atom": -2.235, "band_gap_with_spin_orbit_eV": 0.0, "dimensions_of_bonding": 3, "is_polar": false, "nearest_neighbours_Å": {"Zn–F": 2.0, "Bi–F": 2.15}, "neighbours": {"Bi": "6 F at 2.15 Å [BiF₆ octahedron]", "Zn": "6 F at 2.00 Å [ZnF₆ octahedron, angles 88 to 96°]", "F": "1 Zn at 2.00 Å and 1 Bi at 2.15 Å (Zn–F–Bi 139°)"}, "shortest_distances_of_other_pairs_Å": {"Bi–Zn": 3.89}, "lowest_mixture_of_other_formulas": [{"formula": "Bi2ZnF12", "space_group": "P-1", "share_of_atoms": 0.469, "formation_energy_eV_per_atom": -2.105, "structure_is_by_analogy": true}, {"formula": "ZnF2", "space_group": "P4_2/mnm", "share_of_atoms": 0.281, "formation_energy_eV_per_atom": -2.591, "structure_is_from": "the Materials Project"}, {"formula": "BiF3", "space_group": "Pnma", "share_of_atoms": 0.25, "formation_energy_eV_per_atom": -2.612, "structure_is_from": "the Materials Project"}], "energy_above_that_mixture_meV_per_atom": 61}, "structure": {"cell": {"a": 5.205, "c": 9.857}, "sites": [["Bi", "2b", 0, 0, 0], ["Zn", "2c", "1/3", "2/3", 0.25], ["F", "12i", 0.0352, 0.349, 0.1289]], "relaxed_in": "r²SCAN", "before_relaxation": {"source": "a calculated one from the Alexandria database", "space_group": "P-31c", "cell": {"a": 5.368, "c": 9.976}, "sites": [["Bi", "2b", 0, 0, 0], ["Zn", "2c", "1/3", "2/3", 0.25], ["F", "12i", 0.0447, 0.349, 0.1281]]}}, "notes_on_the_results": {"notes": ["Through its 6 F, Bi shares corners with 6 Zn. Through its 6 F, Zn shares corners with 6 Bi.", "Another structure of this formula, one from the Materials Project in space group R-3, lies 8 meV per atom below the crystal. That structure has a formation energy of −2.315 eV per atom and 16.2 Å³ per atom, and is listed with 8 atoms in its primitive cell. On its own mesh of k-points, that structure's gap is zero in r²SCAN.", "The magnetic order is undecided, since no order with opposed spins was tried.", "Its states at the Fermi level have no value with spin–orbit coupling, since the ground state and the further runs with it and without it don't all have the same net moment, which may or may not be the coupling's doing.", "By the formula's charges, its Bi has a partly filled s shell, so in the real crystal those ions may split into two valences, and have no moments. In our tests the lowest forms of BaBiO₃, SrBiO₃ and BiO₂ had two Bi sites and no moments."]}, "run_times": {"relaxation_and_ground_state": ["The learned potential PET-MAD, first guess at the structure, which DFT may not use (16 atoms): 14 s on 4 vCPUs (AMD EPYC).", "r²SCAN single point, 5 runs (16 atoms): from 9 s (108 k-points, light settings) to 20 s (108 k-points, spin-polarised, light settings) on 4 vCPUs (AMD EPYC), summing to 72 s.", "r²SCAN single point (16 atoms, 500 k-points, spin-polarised): 19 s on 16 vCPUs (AMD EPYC).", "r²SCAN relaxation (16 atoms, 256 k-points, spin-polarised, 8 steps): 32 s on 16 vCPUs (AMD EPYC).", "r²SCAN single point with band energies (16 atoms, 500 k-points, bands at 144 k-points, spin-polarised): 26 s on 16 vCPUs (AMD EPYC).", "r²SCAN single point with density of states, 2 runs (16 atoms, 108 k-points, 864-point k-mesh for the density of states, spin-polarised): 15 to 19 s each on 16 vCPUs (AMD EPYC).", "r²SCAN+SOC single point with density of states (16 atoms, 108 k-points, 864-point k-mesh for the density of states): 5.5 min on 16 vCPUs (AMD EPYC).", "Together these used 2.1 vCPU-hours."]}}